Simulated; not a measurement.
{"formula": "MgBe2Se3", "space_group": "Cc", "property": "Seebeck coefficient against doping and temperature", "of": {"carriers": "electrons"}, "method": {"name": "Boltzmann equation at a constant relaxation time, on r²SCAN's bands with spin–orbit coupling", "program": "The DFT code and BoltzTraP2 26.3.1", "known_error": "In our only tests with gaps over 1 eV in r²SCAN, on three oxides and TiCoSb, whose gaps reach 2.2 eV, it fell short of all 14 measured coefficients, typically by a third."}, "notes": ["BoltzTraP2 interpolated the bands from 296 k-points that symmetry leaves distinct, and misses further points near the edges by about 1 meV.", "Each mass is that of one parabolic band with as many electrons and the same conductivity or Seebeck coefficient.", "The values without an axis are for grains of all orientations side by side. In so low a symmetry the axes are the conductivity's principal ones, which are found anew at each doping and temperature.", "While one sign of carrier conducts, the coefficient depends on how the relaxation time changes with energy, and not on its length. The second set of values has scattering in proportion to the density of states, which in doped crystals missed measurements by more, nearly always falling short, and sometimes had the wrong sign.", "Doping only moves the Fermi level in the static crystal's bands, which is crude at 10²¹ per cm³. Phonon drag and polarons are left out, and whether the crystal can be so doped or so heated isn't calculated.", "The remaining notes are on the crystal's structure and ground state.", "The gap in r²SCAN is typically 20 to 30% too narrow, by our tests."], "caution": "Some of these results are doubtful; see the notes after them.", "values": {"net_doping_per_cm3": [1e+18, 1e+19, 1e+20, 1e+21], "seebeck_coefficient_microvolt_per_K": {"300 K": [-374, -186, -69, null], "600 K": [-480, -288, -141, null], "900 K": [-561, -366, -198, -72]}, "seebeck_coefficient_with_scattering_by_density_of_states_microvolt_per_K": {"300 K": [-324, -144, -12, null], "600 K": [-410, -217, -54, null], "900 K": [-466, -270, -98, -29]}, "seebeck_coefficient_by_axis_microvolt_per_K": {"best conducting": {"300 K": [-373, -186, -64, null], "600 K": [-475, -282, -132, null], "900 K": [-552, -358, -190, -81]}, "second": {"300 K": [-373, -185, -66, null], "600 K": [-476, -284, -135, null], "900 K": [-553, -358, -189, -72]}, "third": {"300 K": [-375, -188, -80, null], "600 K": [-494, -302, -163, null], "900 K": [-584, -390, -220, -61]}}, "conductivity_over_relaxation_time_1e18_per_ohm_m_s": {"300 K": [0.073, 0.72, 6.8, null], "600 K": [0.07, 0.7, 6.7, null], "900 K": [0.067, 0.67, 6.5, 55]}, "conductivity_over_relaxation_time_by_axis_1e18_per_ohm_m_s": {"best conducting": {"300 K": [0.089, 0.88, 8.1, null], "600 K": [0.084, 0.84, 7.7, null], "900 K": [0.078, 0.78, 7.3, 60]}, "second": {"300 K": [0.082, 0.81, 7.5, null], "600 K": [0.078, 0.77, 7.2, null], "900 K": [0.073, 0.72, 6.8, 55]}, "third": {"300 K": [0.048, 0.48, 4.8, null], "600 K": [0.049, 0.49, 5.1, null], "900 K": [0.051, 0.52, 5.4, 51]}}, "fermi_level_above_the_conduction_band_bottom_eV": {"300 K": [-0.05, 0.03, 0.18, null], "600 K": [-0.15, -0.02, 0.16, null], "900 K": [-0.29, -0.1, 0.12, 0.49]}, "conductivity_mass_in_electron_masses": {"300 K": [0.39, 0.39, 0.41, null], "600 K": [0.4, 0.4, 0.42, null], "900 K": [0.42, 0.42, 0.43, 0.51]}, "seebeck_mass_in_electron_masses": {"300 K": [0.39, 0.39, 0.51, null], "600 K": [0.45, 0.46, 0.6, null], "900 K": [0.56, 0.57, 0.68, 0.83]}, "highest_power_factor_over_relaxation_time_1e10_W_per_m_K2_s": {"300 K": 6.2, "600 K": 20, "900 K": 36}, "doping_at_that_power_factor_per_cm3": {"300 K": 3e+20, "600 K": 4e+20, "900 K": 4e+20}, "seebeck_coefficient_at_that_power_factor_microvolt_per_K": {"300 K": -53, "600 K": -89, "900 K": -117}, "with_a_coefficient_of_at_least_100_microvolt_per_K": {"highest_power_factor_over_relaxation_time_1e10_W_per_m_K2_s": {"300 K": 2.7, "600 K": 20}, "doping_at_that_power_factor_per_cm3": {"300 K": 2e+19, "600 K": 3e+20}, "seebeck_coefficient_at_that_power_factor_microvolt_per_K": {"300 K": -128, "600 K": -100}}, "gap_of_these_bands_eV": 3.06}, "structure": {"cell": {"a": 6.624, "b": 11.589, "c": 6.565, "beta": 108.44}, "sites": [["Mg", "4a", 0, 0.0877, 0], ["Be", "4a", 0.0024, 0.4167, 0.9946], ["Be", "4a", 0.4961, 0.2431, 0.9937], ["Se", "4a", 0.3549, 0.3986, 0.0964], ["Se", "4a", 0.3594, 0.2315, 0.6274], ["Se", "4a", 0.4054, 0.0803, 0.1305]], "relaxed_in": "r²SCAN", "starting_structure": "a calculated one from the Alexandria database"}, "ground_state": {"method": "r²SCAN", "program": "dft", "energy_above_hull_meV_per_atom": 51, "magnetic_order": "none"}, "notes_on_the_results": {"notes": ["The bands have a gap of 3.06 eV, against a gap of 3.18 eV without spin–orbit coupling.", "Within 0.3 eV of their bottom, the conduction bands have minima at the zone-boundary point k = (0, 1, 0) (one valley) and at the zone-boundary point k = (0.5, 0.5, −0.5) (2 valleys, 0.21 eV higher). Here k is in the reciprocal axes of the conventional cell. Valleys with a barrier of under 15 meV between them count as one.", "A null Seebeck coefficient at one doping is where the Fermi level would lie over 0.5 eV beyond the gap, which wasn't calculated.", "The highest power factor is sought among the dopings of 10¹⁷ to 10²¹ per cm³ that give the coefficient the carriers' own sign, and leave the Fermi level within 0.5 eV of the gap. At 300 and 600 K its coefficient is under 100 μV/K in size, so the carriers' own conduction of heat would leave a poor thermoelectric."]}, "run_times": {"this_property": ["r²SCAN+SOC single point with band energies, 3 runs (12 atoms, 36 k-points): from 25 s (bands at 63 k-points) to 59 s (bands at 191 k-points) on 16 vCPUs (AMD EPYC), summing to 2.0 min.", "BoltzTraP2, band interpolation and Boltzmann transport (12 atoms, 16 bands, 296 irreducible k-points): 8 s on 4 vCPUs (AMD EPYC).", "BoltzTraP2, band interpolation and search for valleys (12 atoms, 16 bands, 296 irreducible k-points): 4 s on 4 vCPUs (AMD EPYC).", "Together these used 32 vCPU-minutes."]}}